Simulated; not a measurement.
{"formula": "CdBeS2", "space_group": "I-42d", "property": "point defect", "of": {"defect": "S vacancy"}, "method": {"name": "DD-RSH-CAM supercell at one k-point, with the atoms held where r²SCAN left them after a search in PBEsol, and corrected for its size", "program": "VASP 6.6.1, with our DFT code for the band gap and the permittivities, and pydefect 0.10.1 for the correction", "known_error": "Seven anion vacancies' levels were 0.2 eV from measured ones on average."}, "notes": ["Charges from +2 to −2 were calculated, in a supercell of 48 atoms whose images lie 10.0 Å apart. There, at one mean-value k-point, away from Γ, VASP relaxed 14 defect structures with PBEsol, and then, with r²SCAN, the best at each charge that the defect held. A relaxation stops, often at its first step in the second functional, once it is predicted to gain under 4 meV more in the first or 8 meV in the second, and that gain is counted. One that runs out of steps may have up to 50 meV left. The size correction (after Kumagai and Oba) uses a static permittivity of 8.9 to 9.0 by axis.", "The remaining notes are on the crystal's structure and ground state.", "The gap in r²SCAN is typically 20 to 30% too narrow, by our tests."], "structure": {"cell": {"a": 5.47, "c": 10.183}, "sites": [["Cd", "4a", 0, 0, 0], ["Be", "4b", 0, 0, 0.5], ["S", "8d", 0.3137, 0.25, 0.125]], "relaxed_in": "r²SCAN", "starting_structure": "a calculated one from the Alexandria database"}, "values": {"host_band_gap_eV": 4.06, "stable_charges": [2, 0], "transition_levels": [{"charges": "+2/0", "above_valence_band_eV": 1.9, "below_conduction_band_eV": 2.16}]}, "ground_state": {"method": "r²SCAN", "program": "our DFT code", "energy_above_hull_meV_per_atom": 36, "magnetic_order": "none"}, "notes_on_the_results": {"notes": ["VASP then ran DD-RSH-CAM on five of the defect's structures and on the perfect cell, with the atoms held. Those are the states that were stable in r²SCAN or might become so, and the hybrid hasn't tested any other charge. The valence-band top is the perfect cell's highest level, moved by r²SCAN's step from its k-point to the true top, and the gap of 4.1 eV is DD-RSH-CAM's by our DFT code. DD-RSH-CAM's share of exact exchange falls from 100% at short range to 19% at long range, which is the inverse of the crystal's electronic permittivity, and is half way between at 0.4 Å.", "As the Fermi level rises through the gap, the defect's charge goes from +2 to 0. (+2/0) lies 1.90 eV above the valence-band top and 2.16 eV below the conduction-band bottom. It takes more than one electron at once (negative U), and there the charge +1 lies 0.16 eV higher. No negative state was found to be stable in the gap (though the crossing (0/−1) lies only 0.11 eV inside the conduction band).", "Counting from the valence-band top, the study from r²SCAN's energies, in HSE06's gap of 3.5 eV, has (+2/0) at 1.44 eV. That puts (+2/0) 2.08 eV below HSE06's conduction-band bottom.", "At a charge of +2, its 2 nearest Be (at first 2.13 Å away) move about 0.55 Å outwards, and its 2 nearest Cd (at first 2.54 Å away) move about 0.5 Å outwards. At a charge of 0, its 2 nearest Be (at first 2.13 Å away) move about 0.4 Å outwards, and its 2 nearest Cd (at first 2.54 Å away) move about 0.6 Å inwards."]}, "run_times": {"this_property": ["Our DFT code, r²SCAN DFPT permittivity and Born charges with their ground state (8 atoms, 5×5×5 k-mesh, further k-points of its own for the field's response): 11 s on 16 vCPUs (AMD EPYC).", "Our DFT code, RPA@r²SCAN dielectric matrix at one q-point with its ground state (8 atoms, 4 k-points, 636 empty bands, 150 eV screening cutoff): 13 s on 16 vCPUs (Intel Xeon).", "Our DFT code, DD-RSH-CAM single point (8 atoms, 75 k-points): 33 s on 16 vCPUs (Intel Xeon).", "Our DFT code, r²SCAN single point (8 atoms, 75 k-points): 7 s on 4 vCPUs (Intel Xeon).", "Our DFT code, HSE06 single point (8 atoms, 75 k-points): 28 s on 16 vCPUs (Intel Xeon).", "Our DFT code, r²SCAN single point with band energies (8 atoms, 147 k-points, bands at 4 k-points): 8 s on 4 vCPUs (Intel Xeon).", "Our DFT code, r²SCAN DFPT Γ-point phonons, permittivity and Born charges with their ground state (8 atoms, 5×5×5 k-mesh, further k-points of its own for the field's response): 19 s on 16 vCPUs (AMD EPYC).", "pydefect, finite-size charge corrections, 18 runs: 2 to 3 s each on 4 vCPUs, summing to 39 s.", "Its runs, timed or not, include those on the perfect crystal, and the semilocal search for the defect's structures."]}}